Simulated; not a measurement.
{"material": "amorphous HfO₂ on GaAs", "family": "amorphous oxides melted in DFT on cubic channels", "design": {"channel": "GaAs", "host": "Hf", "guest": null, "share": 0.4, "nitrogen": 0}, "what": "one periodic stack of amorphous HfO₂ and GaAs(001), with two interfaces", "formula": "Ga48Hf42As40O96", "method": "A stack is periodic, with two abrupt interfaces on GaAs(001), and has no native oxide, interlayer, hydrogen or fixed charge. Both of the channel's faces end in Ga. The insulator has just enough extra anions to take the electrons of the faces' cut bonds. The insulator was first melted and quenched between the faces by the learned potential PET-MAD. It was melted again by Langevin dynamics in r²SCAN (420 eV, Γ point, steps of 3 fs, every mass set to 25 u), for 3.6 ps at 4500 K, and cooled over 8.1 ps. The channel was held as the potential had left it, and its outer three planes were freed below 1100 K. Then r²SCAN relaxed it for up to about eight steps at one k-point, with the channel's inner planes held, and lined up the two sides by the potentials at their atoms. The insulator's edges are medians over 6 cells of the glass alone, which PET-MAD quenched and r²SCAN relaxed. They are from PBE0 with 1/ε∞ of exact exchange, in one snapshot of PET-MAD's zero-point and 300 K vibrations. The channel's edges are HSE06's at r²SCAN's lattice, with the valence edge raised as spin–orbit coupling raises r²SCAN's. The code is our DFT code, but for the channel's lattice and spin–orbit shift and the glass's ε∞, which are VASP's.", "check_against_measurements": {"summary": "This method failed its check, on eight pairs whose measured values were already known, all by internal photoemission in one group. The insulator's conduction edge over the channel's valence edge was 0.46 eV off about its mean miss (root mean square), where 0.35 was asked. The same stacks gave about 0.6 without the DFT melt, and one value for every pair would give 0.22. The edge lay 0.4 eV too low on silicon, on average, with ZrO₂'s 0.9 eV too low, and 0.4 eV too high on Ge and GaAs. Barriers for holes weren't scored. The channel's gap, which the barrier for electrons subtracts, is unchecked, as are the density, the permittivity and the bonds.", "properties": {}}, "caveats": ["The channel's faces keep much of the shape that the potential gave them. In trials, about three quarters of silicon's bonds to the insulator outlasted the DFT melt, and a third of Ge's and GaAs's. A silica-rich glass may melt only in part, as half or more of a silica layer's bonds outlasted it too.", "A stack has a gap if r²SCAN gives it over 0.3 eV at its one k-point. The others are averaged in, and the mean is unsound if they are the majority.", "By our own rule, a cell is partly crystallised if its cations' strongest Bragg peak is over half a perfect crystal's. Glassy ones have 0.15 to 0.4 of it, and some lie between.", "The hybrid's gaps of these glasses can miss those of real films by about 2 eV either way. Silica's is 9.9 eV against a measured 8.9 (Afanas'ev and Stesmans, 2000)."], "this_stack": {"electron_barrier_ev": 1.538, "hole_barrier_ev": 3.462, "r2scan_gap_at_one_k_point_ev": 1.727}, "mean_of_all_stacks": {"electron_barrier_ev": 2.107, "hole_barrier_ev": 2.893, "percent_with_a_gap": 100.0}, "partly_crystallised": false, "strongest_bragg_peak_of_the_cations": 0.345, "mean_atom_of_the_channel_faces": {"bonds_to_insulator_anions": 2.062, "bonds_to_insulator_cations": 0.062, "bonds_along_the_face": 0.0, "share_with_under_four_bonds": 0.062}, "largest_force_left_ev_angstrom": 0.036, "without_the_dft_melt": {"electron_barrier_ev": 2.274, "hole_barrier_ev": 2.728}, "share_of_face_bonds_that_outlasted_the_dft_melt": 0.34, "share_of_insulator_bonds_that_outlasted_it": 0.19, "oxygen_oxygen_bonds": 0, "structure_from_learned_potential": {"lattice_angstrom": [[11.336, 0.0, 0.0], [0.0, 11.336, 0.0], [0.0, 0.0, 29.808]], "sites_fractional": [["Ga", 0.9697, 0.9948, 0.4855], ["Ga", 0.2788, 0.2538, 0.4772], ["Ga", 0.971, 0.4672, 0.4849], ["Ga", 0.2621, 0.7653, 0.4668], ["Ga", 0.5374, 0.0128, 0.4721], ["Ga", 0.7532, 0.2549, 0.4818], ["Ga", 0.4734, 0.457, 0.4746], ["Ga", 0.7833, 0.77, 0.4794], ["As", 0.1292, 0.3747, 0.4325], ["As", 0.3808, 0.1152, 0.4287], ["As", 0.1086, 0.88, 0.4328], ["As", 0.3704, 0.6121, 0.4285], ["As", 0.624, 0.3676, 0.4272], ["As", 0.8781, 0.132, 0.4305], ["As", 0.6333, 0.8632, 0.4279], ["As", 0.8841, 0.6231, 0.4301], ["Ga", 0.0056, 0.2525, 0.3821], ["Ga", 0.2456, 0.9985, 0.382], ["Ga", 0.9979, 0.7481, 0.3807], ["Ga", 0.2418, 0.4957, 0.38], ["Ga", 0.4988, 0.2466, 0.3799], ["Ga", 0.7533, 0.0018, 0.3816], ["Ga", 0.499, 0.7457, 0.3808], ["Ga", 0.7494, 0.5039, 0.3824], ["As", 0.125, 0.125, 0.3328], ["As", 0.375, 0.375, 0.3328], ["As", 0.125, 0.625, 0.3328], ["As", 0.375, 0.875, 0.3328], ["As", 0.625, 0.125, 0.3328], ["As", 0.875, 0.375, 0.3328], ["As", 0.625, 0.625, 0.3328], ["As", 0.875, 0.875, 0.3328], ["Ga", 0.0, 0.0, 0.2852], ["Ga", 0.25, 0.25, 0.2852], ["Ga", 0.0, 0.5, 0.2852], ["Ga", 0.25, 0.75, 0.2852], ["Ga", 0.5, 0.0, 0.2852], ["Ga", 0.75, 0.25, 0.2852], ["Ga", 0.5, 0.5, 0.2852], ["Ga", 0.75, 0.75, 0.2852], ["As", 0.125, 0.375, 0.2377], ["As", 0.375, 0.125, 0.2377], ["As", 0.125, 0.875, 0.2377], ["As", 0.375, 0.625, 0.2377], ["As", 0.625, 0.375, 0.2377], ["As", 0.875, 0.125, 0.2377], ["As", 0.625, 0.875, 0.2377], ["As", 0.875, 0.625, 0.2377], ["Ga", 0.0, 0.25, 0.1902], ["Ga", 0.25, 0.0, 0.1902], ["Ga", 0.0, 0.75, 0.1902], ["Ga", 0.25, 0.5, 0.1902], ["Ga", 0.5, 0.25, 0.1902], ["Ga", 0.75, 0.0, 0.1902], ["Ga", 0.5, 0.75, 0.1902], ["Ga", 0.75, 0.5, 0.1902], ["As", 0.125, 0.125, 0.1426], ["As", 0.375, 0.375, 0.1426], ["As", 0.125, 0.625, 0.1426], ["As", 0.375, 0.875, 0.1426], ["As", 0.625, 0.125, 0.1426], ["As", 0.875, 0.375, 0.1426], ["As", 0.625, 0.625, 0.1426], ["As", 0.875, 0.875, 0.1426], ["Ga", 0.0037, 0.9986, 0.0961], ["Ga", 0.2554, 0.2497, 0.0933], ["Ga", 0.9996, 0.5014, 0.0948], ["Ga", 0.2514, 0.7543, 0.0921], ["Ga", 0.4966, 0.004, 0.0898], ["Ga", 0.7467, 0.253, 0.0949], ["Ga", 0.4928, 0.5059, 0.0964], ["Ga", 0.748, 0.7543, 0.0946], ["As", 0.1288, 0.3786, 0.0457], ["As", 0.3796, 0.1413, 0.0394], ["As", 0.1312, 0.8894, 0.0448], ["As", 0.3825, 0.6297, 0.042], ["As", 0.6153, 0.382, 0.0513], ["As", 0.8814, 0.1254, 0.0487], ["As", 0.6302, 0.8745, 0.0408], ["As", 0.8808, 0.6344, 0.0489], ["Ga", 0.0355, 0.2212, 0.0032], ["Ga", 0.2408, 0.0281, 0.9916], ["Ga", 0.9871, 0.7771, 0.0025], ["Ga", 0.2636, 0.4913, 0.9978], ["Ga", 0.4901, 0.2966, 0.9913], ["Ga", 0.7789, 0.9894, 0.9985], ["Ga", 0.5468, 0.7129, 0.9931], ["Ga", 0.7513, 0.5025, 0.0093], ["O", 0.3429, 0.3864, 0.8167], ["Hf", 0.4434, 0.5858, 0.5804], ["O", 0.1733, 0.7155, 0.8155], ["Hf", 0.9625, 0.8587, 0.715], ["O", 0.4175, 0.7856, 0.7033], ["Hf", 0.613, 0.5908, 0.9019], ["O", 0.2384, 0.6554, 0.6875], ["Hf", 0.4219, 0.5985, 0.7021], ["O", 0.5797, 0.9794, 0.9049], ["O", 0.538, 0.4842, 0.7313], ["O", 0.134, 0.9051, 0.7297], ["Hf", 0.3004, 0.0923, 0.6321], ["Hf", 0.7767, 0.2891, 0.5975], ["O", 0.6365, 0.1458, 0.5899], ["Hf", 0.0763, 0.209, 0.5606], ["Hf", 0.3316, 0.1745, 0.8391], ["Hf", 0.8838, 0.373, 0.8517], ["O", 0.8087, 0.3268, 0.7911], ["O", 0.1171, 0.1268, 0.9622], ["Hf", 0.7197, 0.5563, 0.6516], ["O", 0.1079, 0.3992, 0.6793], ["O", 0.6133, 0.9403, 0.6438], ["Hf", 0.7318, 0.309, 0.7078], ["O", 0.6168, 0.5684, 0.5957], ["Hf", 0.7646, 0.0229, 0.6627], ["Hf", 0.7741, 0.2677, 0.9426], ["O", 0.7774, 0.8731, 0.7034], ["Hf", 0.751, 0.796, 0.8125], ["Hf", 0.4955, 0.23, 0.5644], ["O", 0.5855, 0.42, 0.8097], ["O", 0.9146, 0.8349, 0.7824], ["O", 0.4037, 0.2549, 0.6239], ["Hf", 0.4118, 0.8951, 0.5642], ["O", 0.7828, 0.6756, 0.5317], ["O", 0.2253, 0.2055, 0.6831], ["O", 0.6205, 0.1401, 0.4987], ["O", 0.3171, 0.0067, 0.6903], ["O", 0.9051, 0.0468, 0.898], ["O", 0.5456, 0.9578, 0.7368], ["O", 0.2024, 0.2608, 0.8802], ["Hf", 0.2345, 0.8954, 0.8394], ["O", 0.794, 0.8597, 0.8737], ["Hf", 0.9004, 0.1781, 0.7744], ["O", 0.0538, 0.1342, 0.7387], ["O", 0.8201, 0.6273, 0.795], ["O", 0.321, 0.9274, 0.778], ["O", 0.5142, 0.7311, 0.9319], ["O", 0.6234, 0.7284, 0.7596], ["Hf", 0.138, 0.4874, 0.5673], ["Hf", 0.1453, 0.6622, 0.8965], ["O", 0.4209, 0.2608, 0.8902], ["O", 0.072, 0.8276, 0.6541], ["O", 0.1898, 0.3386, 0.5998], ["O", 0.3463, 0.0179, 0.87], ["Hf", 0.6243, 0.0821, 0.775], ["O", 0.9412, 0.2833, 0.9109], ["O", 0.3921, 0.6451, 0.7709], ["O", 0.5992, 0.3079, 0.9447], ["Hf", 0.0375, 0.2279, 0.6755], ["O", 0.0422, 0.7386, 0.9465], ["O", 0.4459, 0.748, 0.5954], ["O", 0.4092, 0.3284, 0.5086], ["O", 0.5804, 0.2387, 0.7344], ["O", 0.7593, 0.4941, 0.7181], ["O", 0.4827, 0.4816, 0.8918], ["O", 0.9938, 0.8116, 0.5677], ["Hf", 0.6677, 0.5515, 0.7743], ["O", 0.2142, 0.1793, 0.5239], ["O", 0.114, 0.5397, 0.7598], ["O", 0.63, 0.35, 0.5554], ["O", 0.2047, 0.5281, 0.9418], ["Hf", 0.5994, 0.8287, 0.6928], ["O", 0.3293, 0.4324, 0.7228], ["O", 0.8182, 0.1904, 0.538], ["O", 0.2399, 0.537, 0.8621], ["Hf", 0.5773, 0.3225, 0.8694], ["O", 0.4027, 0.0747, 0.5736], ["Hf", 0.9234, 0.6613, 0.5801], ["O", 0.8239, 0.9219, 0.5022], ["O", 0.9558, 0.2573, 0.6142], ["O", 0.6814, 0.3809, 0.6487], ["Hf", 0.7298, 0.0352, 0.8803], ["O", 0.8232, 0.4749, 0.589], ["Hf", 0.2227, 0.0695, 0.7474], ["Hf", 0.0578, 0.1446, 0.8867], ["Hf", 0.9555, 0.8693, 0.9053], ["Hf", 0.7212, 0.0334, 0.547], ["O", 0.9851, 0.222, 0.8312], ["Hf", 0.9979, 0.6534, 0.798], ["Hf", 0.7012, 0.5128, 0.5389], ["O", 0.7789, 0.0734, 0.8126], ["O", 0.9109, 0.2892, 0.7154], ["Hf", 0.2859, 0.3646, 0.6595], ["O", 0.0174, 0.0436, 0.5423], ["O", 0.2816, 0.9122, 0.6154], ["O", 0.7631, 0.1123, 0.731], ["O", 0.0199, 0.5806, 0.5283], ["O", 0.6156, 0.9186, 0.8132], ["O", 0.2522, 0.7917, 0.899], ["O", 0.5314, 0.5569, 0.5183], ["Hf", 0.2615, 0.5484, 0.7961], ["O", 0.126, 0.0976, 0.6171], ["O", 0.2884, 0.554, 0.5497], ["Hf", 0.0078, 0.95, 0.6064], ["O", 0.9471, 0.0128, 0.6709], ["O", 0.0625, 0.5776, 0.6183], ["O", 0.9769, 0.6827, 0.7225], ["O", 0.7234, 0.2201, 0.8767], ["O", 0.6448, 0.6666, 0.8441], ["O", 0.7702, 0.1954, 0.6553], ["Hf", 0.4658, 0.8246, 0.7826], ["Hf", 0.2447, 0.8416, 0.6793], ["O", 0.7427, 0.0973, 0.9545], ["O", 0.8142, 0.4144, 0.4961], ["O", 0.9884, 0.5031, 0.8385], ["O", 0.8375, 0.6787, 0.6379], ["O", 0.8364, 0.3799, 0.9865], ["O", 0.993, 0.7297, 0.8639], ["O", 0.5247, 0.1909, 0.8193], ["O", 0.4097, 0.812, 0.8441], ["O", 0.3503, 0.9449, 0.9621], ["O", 0.8283, 0.9826, 0.599], ["O", 0.0455, 0.362, 0.5295], ["O", 0.8835, 0.8834, 0.9714], ["O", 0.6613, 0.5983, 0.9705], ["O", 0.5678, 0.9379, 0.5315], ["Hf", 0.3103, 0.4047, 0.9], ["O", 0.1819, 0.0744, 0.8165], ["Hf", 0.4336, 0.888, 0.909], ["O", 0.3307, 0.8461, 0.5109], ["Hf", 0.4575, 0.3425, 0.7656], ["O", 0.7327, 0.4457, 0.8871], ["O", 0.3416, 0.191, 0.7682], ["O", 0.584, 0.6551, 0.6744], ["Hf", 0.0847, 0.5749, 0.6897], ["O", 0.3607, 0.3793, 0.9683], ["O", 0.0984, 0.9608, 0.8826], ["O", 0.3875, 0.5094, 0.6397]]}, "structure_after_r2scan_melt": {"lattice_angstrom": [[11.336, 0.0, 0.0], [0.0, 11.336, 0.0], [0.0, 0.0, 29.808]], "sites_fractional": [["Ga", 0.9801, 0.0099, 0.4726], ["Ga", 0.3007, 0.2446, 0.4815], ["Ga", 0.9947, 0.4682, 0.4872], ["Ga", 0.2569, 0.765, 0.4634], ["Ga", 0.4878, 0.9802, 0.4752], ["Ga", 0.7707, 0.2726, 0.4874], ["Ga", 0.4772, 0.4713, 0.4729], ["Ga", 0.7787, 0.7946, 0.4774], ["As", 0.1381, 0.366, 0.4346], ["As", 0.3843, 0.1173, 0.4262], ["As", 0.1159, 0.882, 0.426], ["As", 0.3861, 0.6285, 0.4248], ["As", 0.6318, 0.375, 0.43], ["As", 0.8679, 0.1419, 0.4262], ["As", 0.6315, 0.8764, 0.4276], ["As", 0.878, 0.6206, 0.4365], ["Ga", 0.0075, 0.2557, 0.3828], ["Ga", 0.2498, 0.0027, 0.3794], ["Ga", 0.9926, 0.7455, 0.3819], ["Ga", 0.2492, 0.497, 0.381], ["Ga", 0.5071, 0.2528, 0.3804], ["Ga", 0.7508, 0.0062, 0.3801], ["Ga", 0.5095, 0.7551, 0.3788], ["Ga", 0.7482, 0.5058, 0.3833], ["As", 0.125, 0.125, 0.3328], ["As", 0.375, 0.375, 0.3328], ["As", 0.125, 0.625, 0.3328], ["As", 0.375, 0.875, 0.3328], ["As", 0.625, 0.125, 0.3328], ["As", 0.875, 0.375, 0.3328], ["As", 0.625, 0.625, 0.3328], ["As", 0.875, 0.875, 0.3328], ["Ga", 0.0, 0.0, 0.2852], ["Ga", 0.25, 0.25, 0.2852], ["Ga", 0.0, 0.5, 0.2852], ["Ga", 0.25, 0.75, 0.2852], ["Ga", 0.5, 0.0, 0.2852], ["Ga", 0.75, 0.25, 0.2852], ["Ga", 0.5, 0.5, 0.2852], ["Ga", 0.75, 0.75, 0.2852], ["As", 0.125, 0.375, 0.2377], ["As", 0.375, 0.125, 0.2377], ["As", 0.125, 0.875, 0.2377], ["As", 0.375, 0.625, 0.2377], ["As", 0.625, 0.375, 0.2377], ["As", 0.875, 0.125, 0.2377], ["As", 0.625, 0.875, 0.2377], ["As", 0.875, 0.625, 0.2377], ["Ga", 0.0, 0.25, 0.1902], ["Ga", 0.25, 0.0, 0.1902], ["Ga", 0.0, 0.75, 0.1902], ["Ga", 0.25, 0.5, 0.1902], ["Ga", 0.5, 0.25, 0.1902], ["Ga", 0.75, 0.0, 0.1902], ["Ga", 0.5, 0.75, 0.1902], ["Ga", 0.75, 0.5, 0.1902], ["As", 0.125, 0.125, 0.1426], ["As", 0.375, 0.375, 0.1426], ["As", 0.125, 0.625, 0.1426], ["As", 0.375, 0.875, 0.1426], ["As", 0.625, 0.125, 0.1426], ["As", 0.875, 0.375, 0.1426], ["As", 0.625, 0.625, 0.1426], ["As", 0.875, 0.875, 0.1426], ["Ga", 0.0029, 0.9992, 0.0956], ["Ga", 0.2533, 0.2408, 0.0946], ["Ga", 0.0035, 0.4963, 0.0939], ["Ga", 0.2549, 0.7512, 0.0942], ["Ga", 0.5036, 0.9999, 0.0926], ["Ga", 0.7462, 0.2512, 0.0968], ["Ga", 0.4985, 0.5058, 0.0969], ["Ga", 0.7623, 0.7376, 0.0945], ["As", 0.1206, 0.3598, 0.0478], ["As", 0.3684, 0.1069, 0.0409], ["As", 0.1244, 0.8739, 0.0472], ["As", 0.3801, 0.6322, 0.044], ["As", 0.6135, 0.3694, 0.0519], ["As", 0.8813, 0.1294, 0.0473], ["As", 0.6369, 0.8665, 0.0481], ["As", 0.8776, 0.6145, 0.0406], ["Ga", 0.0209, 0.1966, 0.9893], ["Ga", 0.2279, 0.9905, 0.9881], ["Ga", 0.988, 0.7763, 0.9974], ["Ga", 0.2836, 0.4637, 0.015], ["Ga", 0.4729, 0.2668, 0.0038], ["Ga", 0.7775, 0.9844, 0.0043], ["Ga", 0.5447, 0.7193, 0.9983], ["Ga", 0.7234, 0.4899, 1.0], ["O", 0.7903, 0.3682, 0.9602], ["Hf", 0.2119, 0.9842, 0.5449], ["O", 0.5974, 0.5365, 0.8787], ["Hf", 0.0147, 0.0814, 0.719], ["O", 0.1634, 0.0915, 0.7635], ["Hf", 0.4486, 0.1922, 0.8575], ["O", 0.0724, 0.6814, 0.8564], ["Hf", 0.4803, 0.8815, 0.6388], ["O", 0.2537, 0.8752, 0.9461], ["O", 0.5137, 0.6397, 0.8007], ["O", 0.8976, 0.0474, 0.5876], ["Hf", 0.3107, 0.5794, 0.6614], ["Hf", 0.7415, 0.9981, 0.5537], ["O", 0.3463, 0.9797, 0.5965], ["Hf", 0.1054, 0.3509, 0.6382], ["Hf", 0.6132, 0.8993, 0.9082], ["Hf", 0.0059, 0.702, 0.7926], ["O", 0.0984, 0.842, 0.7737], ["O", 0.1344, 0.1078, 0.9571], ["Hf", 0.6398, 0.5572, 0.6809], ["O", 0.1212, 0.2822, 0.5793], ["O", 0.3605, 0.869, 0.503], ["Hf", 0.4599, 0.3184, 0.658], ["O", 0.1262, 0.8363, 0.5516], ["Hf", 0.749, 0.823, 0.6937], ["Hf", 0.7176, 0.2105, 0.9292], ["O", 0.4629, 0.2952, 0.7964], ["Hf", 0.4053, 0.9078, 0.83], ["Hf", 0.4687, 0.1261, 0.5734], ["O", 0.6247, 0.1111, 0.7546], ["O", 0.1342, 0.9479, 0.6862], ["O", 0.2715, 0.3887, 0.7621], ["Hf", 0.9678, 0.2049, 0.5577], ["O", 0.6389, 0.2517, 0.6804], ["O", 0.5078, 0.7808, 0.5829], ["O", 0.9751, 0.435, 0.6837], ["O", 0.2981, 0.6361, 0.5921], ["O", 0.7711, 0.2274, 0.7932], ["O", 0.7669, 0.4165, 0.7226], ["O", 0.0405, 0.1305, 0.8605], ["Hf", 0.0979, 0.9886, 0.8194], ["O", 0.6694, 0.6838, 0.7336], ["Hf", 0.6939, 0.418, 0.8495], ["O", 0.0154, 0.7447, 0.6193], ["O", 0.8127, 0.6641, 0.6635], ["O", 0.3253, 0.764, 0.8538], ["O", 0.3211, 0.623, 0.9196], ["O", 0.3659, 0.9724, 0.6861], ["Hf", 0.1249, 0.6615, 0.5689], ["Hf", 0.2085, 0.7484, 0.9068], ["O", 0.3396, 0.2057, 0.9077], ["O", 0.2349, 0.6685, 0.5121], ["O", 0.7268, 0.5867, 0.567], ["O", 0.3719, 0.3739, 0.9805], ["Hf", 0.7545, 0.0385, 0.792], ["O", 0.8565, 0.4359, 0.8122], ["O", 0.9355, 0.6327, 0.7355], ["O", 0.8284, 0.3031, 0.8789], ["Hf", 0.301, 0.2143, 0.7672], ["O", 0.9066, 0.912, 0.9748], ["O", 0.595, 0.9241, 0.6931], ["O", 0.3898, 0.3618, 0.5017], ["O", 0.2851, 0.3985, 0.6587], ["O", 0.3613, 0.8742, 0.7633], ["O", 0.6195, 0.4377, 0.7925], ["O", 0.8619, 0.9265, 0.5021], ["Hf", 0.4463, 0.6289, 0.8705], ["O", 0.0757, 0.5383, 0.787], ["O", 0.0748, 0.3245, 0.9483], ["O", 0.8909, 0.194, 0.7048], ["O", 0.041, 0.7264, 0.9413], ["Hf", 0.9743, 0.922, 0.6241], ["O", 0.246, 0.2567, 0.8344], ["O", 0.6918, 0.8233, 0.5316], ["O", 0.6379, 0.6055, 0.9751], ["Hf", 0.6276, 0.2921, 0.75], ["O", 0.5856, 0.0124, 0.6035], ["Hf", 0.9934, 0.6215, 0.6687], ["O", 0.9064, 0.9423, 0.686], ["O", 0.71, 0.4476, 0.6354], ["O", 0.3659, 0.1848, 0.6294], ["Hf", 0.4836, 0.0087, 0.7386], ["O", 0.1293, 0.1922, 0.6772], ["Hf", 0.1839, 0.428, 0.8187], ["Hf", 0.9308, 0.2508, 0.8231], ["Hf", 0.8902, 0.9926, 0.9098], ["Hf", 0.6913, 0.7342, 0.59], ["O", 0.838, 0.7091, 0.8226], ["Hf", 0.2456, 0.8258, 0.7137], ["Hf", 0.6147, 0.451, 0.5723], ["O", 0.4146, 0.187, 0.7156], ["O", 0.3719, 0.5929, 0.7235], ["Hf", 0.3978, 0.694, 0.5424], ["O", 0.7936, 0.1534, 0.5297], ["O", 0.5308, 0.2912, 0.5954], ["O", 0.8748, 0.5535, 0.9049], ["O", 0.3554, 0.7645, 0.6641], ["O", 0.579, 0.9106, 0.7904], ["O", 0.6051, 0.271, 0.8755], ["O", 0.5024, 0.5565, 0.5297], ["Hf", 0.933, 0.3969, 0.9199], ["O", 0.1138, 0.5333, 0.6262], ["O", 0.0213, 0.5646, 0.5338], ["Hf", 0.8057, 0.3116, 0.6668], ["O", 0.1547, 0.6774, 0.6968], ["O", 0.0762, 0.0831, 0.5167], ["O", 0.9365, 0.069, 0.7836], ["O", 0.3393, 0.512, 0.8341], ["O", 0.9208, 0.2879, 0.6156], ["O", 0.6082, 0.7301, 0.6521], ["Hf", 0.2448, 0.0709, 0.6495], ["Hf", 0.6607, 0.7478, 0.7957], ["O", 0.7162, 0.0261, 0.9456], ["O", 0.9244, 0.3316, 0.5097], ["O", 0.9019, 0.1579, 0.9405], ["O", 0.2458, 0.9786, 0.8491], ["O", 0.0578, 0.3614, 0.8661], ["O", 0.9942, 0.8999, 0.8677], ["O", 0.7809, 0.8778, 0.7593], ["O", 0.5041, 0.0214, 0.8751], ["O", 0.5589, 0.7868, 0.8593], ["O", 0.7952, 0.865, 0.6147], ["O", 0.488, 0.5102, 0.6404], ["O", 0.5214, 0.823, 0.9517], ["O", 0.4059, 0.0828, 0.799], ["O", 0.5709, 0.0529, 0.5212], ["Hf", 0.1654, 0.2172, 0.8999], ["O", 0.0334, 0.3158, 0.7752], ["Hf", 0.9127, 0.7153, 0.8894], ["O", 0.3255, 0.1327, 0.5293], ["Hf", 0.4377, 0.494, 0.773], ["O", 0.7819, 0.8355, 0.9032], ["O", 0.5273, 0.4229, 0.7168], ["O", 0.6827, 0.3621, 0.5266], ["Hf", 0.9329, 0.4533, 0.7531], ["O", 0.5837, 0.2142, 0.9653], ["O", 0.7759, 0.0496, 0.8595], ["O", 0.1215, 0.0261, 0.6032]]}, "structure_after_r2scan": {"lattice_angstrom": [[11.336, 0.0, 0.0], [0.0, 11.336, 0.0], [0.0, 0.0, 29.808]], "sites_fractional": [["Ga", 0.9738, 0.0123, 0.4723], ["Ga", 0.2929, 0.2468, 0.4799], ["Ga", 0.9889, 0.4755, 0.4847], ["Ga", 0.2569, 0.7667, 0.4636], ["Ga", 0.4855, 0.9742, 0.4747], ["Ga", 0.7609, 0.2836, 0.4881], ["Ga", 0.4741, 0.472, 0.4738], ["Ga", 0.7698, 0.7946, 0.4774], ["As", 0.1332, 0.3684, 0.4358], ["As", 0.3801, 0.1147, 0.4256], ["As", 0.1124, 0.8851, 0.4274], ["As", 0.3805, 0.6253, 0.4242], ["As", 0.628, 0.3754, 0.4299], ["As", 0.8642, 0.1442, 0.4259], ["As", 0.6269, 0.876, 0.4253], ["As", 0.8729, 0.6243, 0.4369], ["Ga", 0.0056, 0.2541, 0.3821], ["Ga", 0.247, 0.0001, 0.379], ["Ga", 0.9941, 0.7434, 0.3821], ["Ga", 0.2456, 0.4952, 0.3821], ["Ga", 0.5046, 0.2498, 0.3807], ["Ga", 0.7531, 0.0071, 0.3798], ["Ga", 0.5045, 0.7499, 0.3783], ["Ga", 0.7497, 0.5046, 0.3826], ["As", 0.125, 0.125, 0.3328], ["As", 0.375, 0.375, 0.3328], ["As", 0.125, 0.625, 0.3328], ["As", 0.375, 0.875, 0.3328], ["As", 0.625, 0.125, 0.3328], ["As", 0.875, 0.375, 0.3328], ["As", 0.625, 0.625, 0.3328], ["As", 0.875, 0.875, 0.3328], ["Ga", 0.0, 0.0, 0.2852], ["Ga", 0.25, 0.25, 0.2852], ["Ga", 0.0, 0.5, 0.2852], ["Ga", 0.25, 0.75, 0.2852], ["Ga", 0.5, 0.0, 0.2852], ["Ga", 0.75, 0.25, 0.2852], ["Ga", 0.5, 0.5, 0.2852], ["Ga", 0.75, 0.75, 0.2852], ["As", 0.125, 0.375, 0.2377], ["As", 0.375, 0.125, 0.2377], ["As", 0.125, 0.875, 0.2377], ["As", 0.375, 0.625, 0.2377], ["As", 0.625, 0.375, 0.2377], ["As", 0.875, 0.125, 0.2377], ["As", 0.625, 0.875, 0.2377], ["As", 0.875, 0.625, 0.2377], ["Ga", 0.0, 0.25, 0.1902], ["Ga", 0.25, 0.0, 0.1902], ["Ga", 0.0, 0.75, 0.1902], ["Ga", 0.25, 0.5, 0.1902], ["Ga", 0.5, 0.25, 0.1902], ["Ga", 0.75, 0.0, 0.1902], ["Ga", 0.5, 0.75, 0.1902], ["Ga", 0.75, 0.5, 0.1902], ["As", 0.125, 0.125, 0.1426], ["As", 0.375, 0.375, 0.1426], ["As", 0.125, 0.625, 0.1426], ["As", 0.375, 0.875, 0.1426], ["As", 0.625, 0.125, 0.1426], ["As", 0.875, 0.375, 0.1426], ["As", 0.625, 0.625, 0.1426], ["As", 0.875, 0.875, 0.1426], ["Ga", 0.9988, 0.0018, 0.0957], ["Ga", 0.2496, 0.2446, 0.0937], ["Ga", 0.0006, 0.5002, 0.093], ["Ga", 0.2486, 0.753, 0.0943], ["Ga", 0.4973, 0.0005, 0.0928], ["Ga", 0.7468, 0.2551, 0.0961], ["Ga", 0.4949, 0.5073, 0.0966], ["Ga", 0.7568, 0.7434, 0.0946], ["As", 0.115, 0.3616, 0.0465], ["As", 0.3626, 0.1119, 0.0416], ["As", 0.1221, 0.8797, 0.0467], ["As", 0.3782, 0.6361, 0.0453], ["As", 0.6121, 0.3743, 0.0527], ["As", 0.8769, 0.1316, 0.0479], ["As", 0.6302, 0.8684, 0.0489], ["As", 0.8742, 0.6205, 0.0409], ["Ga", 0.0139, 0.2016, 0.9885], ["Ga", 0.2249, 0.9954, 0.988], ["Ga", 0.982, 0.7809, 0.9985], ["Ga", 0.2774, 0.4682, 0.0141], ["Ga", 0.4667, 0.2722, 0.005], ["Ga", 0.7687, 0.9847, 0.0059], ["Ga", 0.5396, 0.7223, 0.9983], ["Ga", 0.7183, 0.4961, 0.0004], ["O", 0.7813, 0.3722, 0.9607], ["Hf", 0.1996, 0.9917, 0.5448], ["O", 0.5881, 0.5357, 0.876], ["Hf", 0.0016, 0.0884, 0.7181], ["O", 0.15, 0.1002, 0.7646], ["Hf", 0.438, 0.1931, 0.8571], ["O", 0.0642, 0.6946, 0.8566], ["Hf", 0.4728, 0.8845, 0.6378], ["O", 0.2457, 0.8845, 0.9445], ["O", 0.4983, 0.6447, 0.8005], ["O", 0.889, 0.0649, 0.5896], ["Hf", 0.2939, 0.5849, 0.6568], ["Hf", 0.7355, 0.0004, 0.5512], ["O", 0.3405, 0.98, 0.5948], ["Hf", 0.095, 0.3559, 0.6384], ["Hf", 0.6067, 0.9069, 0.9088], ["Hf", 0.9943, 0.712, 0.7933], ["O", 0.0891, 0.8514, 0.7741], ["O", 0.1281, 0.1075, 0.9573], ["Hf", 0.5784, 0.5706, 0.6846], ["O", 0.1151, 0.2783, 0.5815], ["O", 0.37, 0.8606, 0.5013], ["Hf", 0.4454, 0.3174, 0.6581], ["O", 0.1267, 0.8381, 0.541], ["Hf", 0.7391, 0.8236, 0.6981], ["Hf", 0.7078, 0.2167, 0.9295], ["O", 0.4537, 0.2971, 0.7958], ["Hf", 0.3974, 0.9111, 0.83], ["Hf", 0.4603, 0.1283, 0.5725], ["O", 0.6177, 0.1095, 0.7543], ["O", 0.1227, 0.956, 0.6868], ["O", 0.2656, 0.3966, 0.7601], ["Hf", 0.9564, 0.2149, 0.5578], ["O", 0.6329, 0.2494, 0.6796], ["O", 0.504, 0.7791, 0.5833], ["O", 0.9673, 0.4513, 0.683], ["O", 0.2937, 0.6485, 0.5916], ["O", 0.7558, 0.2304, 0.7973], ["O", 0.7666, 0.3988, 0.7272], ["O", 0.0282, 0.1364, 0.8607], ["Hf", 0.0873, 0.9949, 0.8195], ["O", 0.6605, 0.6852, 0.7348], ["Hf", 0.685, 0.4171, 0.8471], ["O", 0.0296, 0.7602, 0.618], ["O", 0.8304, 0.7083, 0.6594], ["O", 0.3172, 0.7673, 0.8532], ["O", 0.3128, 0.6297, 0.92], ["O", 0.3544, 0.9782, 0.6846], ["Hf", 0.1217, 0.6695, 0.5651], ["Hf", 0.1998, 0.7547, 0.9067], ["O", 0.329, 0.2069, 0.9075], ["O", 0.2403, 0.6596, 0.5107], ["O", 0.7235, 0.5851, 0.5706], ["O", 0.3696, 0.3808, 0.9801], ["Hf", 0.7426, 0.04, 0.7942], ["O", 0.847, 0.4401, 0.8127], ["O", 0.9247, 0.6421, 0.7354], ["O", 0.8196, 0.3069, 0.8787], ["Hf", 0.2917, 0.2189, 0.7674], ["O", 0.9002, 0.9166, 0.9749], ["O", 0.5827, 0.9249, 0.6934], ["O", 0.3874, 0.3602, 0.5013], ["O", 0.2727, 0.3998, 0.6598], ["O", 0.3525, 0.8792, 0.7625], ["O", 0.609, 0.4436, 0.7897], ["O", 0.8551, 0.9262, 0.5017], ["Hf", 0.4372, 0.631, 0.8701], ["O", 0.0688, 0.5507, 0.7873], ["O", 0.0698, 0.3258, 0.9478], ["O", 0.8837, 0.2, 0.6998], ["O", 0.034, 0.7322, 0.9416], ["Hf", 0.9575, 0.9261, 0.6246], ["O", 0.2397, 0.2609, 0.8335], ["O", 0.6797, 0.8201, 0.5299], ["O", 0.6305, 0.6086, 0.9742], ["Hf", 0.6245, 0.2893, 0.7484], ["O", 0.5751, 0.0144, 0.604], ["Hf", 0.9932, 0.6347, 0.6689], ["O", 0.8922, 0.9515, 0.6866], ["O", 0.6814, 0.4653, 0.6444], ["O", 0.3538, 0.1869, 0.6278], ["Hf", 0.474, 0.0131, 0.7374], ["O", 0.1199, 0.1953, 0.6763], ["Hf", 0.1725, 0.432, 0.817], ["Hf", 0.9224, 0.2566, 0.8223], ["Hf", 0.8806, 0.9975, 0.9109], ["Hf", 0.6887, 0.7382, 0.5903], ["O", 0.829, 0.7113, 0.8247], ["Hf", 0.2375, 0.8365, 0.7133], ["Hf", 0.6036, 0.4556, 0.5753], ["O", 0.405, 0.1875, 0.7157], ["O", 0.4052, 0.5925, 0.7155], ["Hf", 0.3986, 0.6962, 0.5406], ["O", 0.7886, 0.157, 0.5275], ["O", 0.5226, 0.2923, 0.5965], ["O", 0.873, 0.5567, 0.9068], ["O", 0.344, 0.7692, 0.6639], ["O", 0.5672, 0.9141, 0.7918], ["O", 0.5952, 0.2705, 0.8746], ["O", 0.5006, 0.5569, 0.5301], ["Hf", 0.9246, 0.3988, 0.9198], ["O", 0.1127, 0.5429, 0.6257], ["O", 0.0179, 0.5675, 0.5331], ["Hf", 0.7915, 0.3242, 0.6655], ["O", 0.1547, 0.6785, 0.6983], ["O", 0.0616, 0.0887, 0.5178], ["O", 0.9233, 0.0758, 0.7831], ["O", 0.3274, 0.5131, 0.8334], ["O", 0.911, 0.3107, 0.6142], ["O", 0.6036, 0.7351, 0.6531], ["Hf", 0.2326, 0.0727, 0.6481], ["Hf", 0.6488, 0.7509, 0.7988], ["O", 0.7074, 0.0316, 0.9468], ["O", 0.9159, 0.3379, 0.5076], ["O", 0.8918, 0.1628, 0.9406], ["O", 0.2361, 0.9825, 0.8491], ["O", 0.0521, 0.368, 0.8654], ["O", 0.981, 0.9055, 0.8671], ["O", 0.7716, 0.8766, 0.7633], ["O", 0.4924, 0.0229, 0.8749], ["O", 0.5513, 0.7878, 0.8608], ["O", 0.7937, 0.8779, 0.6025], ["O", 0.4631, 0.5129, 0.6348], ["O", 0.5159, 0.8274, 0.9518], ["O", 0.3953, 0.0851, 0.7984], ["O", 0.5639, 0.0558, 0.5205], ["Hf", 0.1574, 0.2208, 0.9003], ["O", 0.0264, 0.3248, 0.7747], ["Hf", 0.9064, 0.7205, 0.8908], ["O", 0.3161, 0.1316, 0.5281], ["Hf", 0.4321, 0.4896, 0.7736], ["O", 0.7753, 0.8359, 0.906], ["O", 0.5127, 0.4093, 0.7157], ["O", 0.6745, 0.3647, 0.531], ["Hf", 0.9232, 0.463, 0.7524], ["O", 0.5729, 0.2189, 0.965], ["O", 0.7584, 0.044, 0.8611], ["O", 0.1127, 0.0184, 0.603]]}, "definitions": "The barrier for holes is the channel's valence edge less the insulator's, and that for electrons is the insulator's conduction edge less the channel's. By our own rule, the glass's valence edge passes over one filled level for every 20 anions, which in oxides usually puts it 0.2 to 0.7 eV under the highest, and with nitrogen can put it further. Its conduction edge passes over up to as many empty levels that are spread over fewer than ten atoms.", "run_times": ["r²SCAN and HSE06 on the channel's crystal in our DFT code (8 atoms): 46 s on 16 vCPUs (Intel Xeon).", "melt, quench and vibrations of the glass with PET-MAD, 6 runs (99 atoms): 858 to 1,550 s each on 4 vCPUs (AMD EPYC, Intel Xeon).", "r²SCAN relaxation of the glass in our DFT code, 6 runs (99 atoms): 121 to 575 s each on 16 vCPUs (AMD EPYC, Intel Xeon).", "levels of the glass in our DFT code, once with HSE06 and twice with dielectric-dependent PBE0, 6 runs (99 atoms): 457 to 883 s each on 16 vCPUs (AMD EPYC, Intel Xeon).", "melt and quench of the insulator on the channel with PET-MAD, 4 runs (226 atoms): 659 to 1,339 s each on 16 vCPUs (AMD EPYC, Intel Xeon).", "r²SCAN dynamics of the stack in our DFT code, 156 runs (226 atoms): 999 to 6,474 s each on 16 vCPUs (AMD EPYC, Intel Xeon).", "r²SCAN relaxation of the stack in our DFT code, 8 runs (226 atoms): 208 to 489 s each on 16 vCPUs (AMD EPYC, Intel Xeon)."]}